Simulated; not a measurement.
{"formula": "(NH4)3Fe(PO3F)2F2", "space_group": "P2_1/m", "property": "magnetic ground state among collinear orders", "method": {"name": "r²SCAN+U+rVV10 (U = 2.5 eV on Fe)", "program": "dft", "known_error": "On oxides and halides with a U in our tests, it told rightly whether a magnet has a net moment or is an antiferromagnet in 158 of 184, missed measured ordered moments by 0.3 μB on average, and gave an order to 10 of 11 that really have none. Its competing phases and elements may have used one too. Put on one zero, their energies agreed within 0.13 meV per atom in nine of ten, but about one magnetic run in fifty ended in another state."}, "notes": ["The moments are spins alone, and a site's is that within a sphere whose radius is about 0.4 of its atom's shortest bond.", "A label such as O3 counts that element's sites, in the structure's order.", "In our tests on oxides, the gap in r²SCAN with a U missed measured ones by 0.5 eV on average, and was about as often too wide as too narrow."], "caution": "Some of these results are doubtful; see the notes after them.", "values": {"magnetic_order": "antiferromagnetic", "kind_of_order_is_decided_in_this_method": true, "net_moment_μB_per_formula_unit": 0.0, "site_moments_μB": {"Fe": [4.03, -4.03], "O3": [0.06, -0.06], "O4": [0.06, -0.06], "F1": [0.12, -0.12], "F2": [0.07, -0.07]}, "list_of_orders": [{"order": "the ground state's order (spins opposed in all of the Fe–Fe pairs at 5.24 Å, half at 6.65 Å, half at 7.06 Å and all at 7.94 Å)", "energy_meV_per_magnetic_atom": -4.9}, {"order": "spins opposed in all of the Fe–Fe pairs at 5.24 Å, half at 6.65 Å, half at 7.06 Å and none at 7.94 Å", "energy_meV_per_magnetic_atom": -4.9}, {"order": "spins opposed in none of the Fe–Fe pairs at 5.24 Å, all at 6.65 Å, all at 7.06 Å and none at 7.94 Å", "energy_meV_per_magnetic_atom": 0.0}, {"order": "spins opposed in none of the Fe–Fe pairs at 5.24 Å, all at 6.65 Å, none at 7.06 Å and all at 7.94 Å", "energy_meV_per_magnetic_atom": 0.0}, {"order": "parallel spins", "energy_meV_per_magnetic_atom": 0}]}, "structure": {"cell": {"a": 7.945, "b": 5.239, "c": 12.054, "beta": 104.55}, "sites": [["N", "2e", 0.1409, 0.25, 0.4289], ["N", "2e", 0.3746, 0.25, 0.0767], ["N", "2e", 0.7685, 0.25, 0.7568], ["H", "2e", 0.2307, 0.25, 0.3788], ["H", "2e", 0.2656, 0.25, 0.1093], ["H", "2e", 0.3358, 0.25, 0.9889], ["H", "2e", 0.6542, 0.25, 0.7832], ["H", "2e", 0.7402, 0.25, 0.6699], ["H", "2e", 1.0169, 0.25, 0.3791], ["H", "4f", 0.1619, 0.0947, 0.4823], ["H", "4f", 0.1612, 0.5876, 0.214], ["H", "4f", 0.446, 0.0887, 0.1058], ["Fe", "2e", 0.2452, 0.25, 0.7399], ["P", "2e", 0.5968, 0.25, 0.3773], ["P", "2e", 0.8835, 0.25, 0.1232], ["O", "2e", 0.0775, 0.25, 0.1693], ["O", "2e", 0.4092, 0.25, 0.3165], ["O", "4f", 0.2069, 0.5095, 0.8532], ["O", "4f", 0.2996, 0.5123, 0.6342], ["F", "2e", 0.0144, 0.25, 0.6458], ["F", "2e", 0.4864, 0.25, 0.8395], ["F", "2e", 0.6051, 0.25, 0.5114], ["F", "2e", 0.8491, 0.25, -0.0122]], "relaxed_in": "r²SCAN+U+rVV10 (U = 2.5 eV on Fe)", "starting_structure": "a calculated one from the Materials Cloud three-dimensional crystals database, as copied in the data set Massive Atomic Diversity"}, "ground_state": {"method": "r²SCAN+U+rVV10", "program": "dft", "energy_above_hull_meV_per_atom": 0}, "notes_on_the_results": {"notes": ["By their coarse meshes of k-points, the list's energies can be several meV off.", "The crystal's relaxation moved far from the starting structure.", "Spins are opposed in all of the Fe–Fe pairs at 5.24 Å and in half at 6.65 Å. The spins form alternating (110) layers, 4.3 Å apart.", "This is the lowest state found from 11 collinear starts. The list's distances and energies, per Fe, are from rougher runs with fewer k-points, on the structure relaxed from parallel spins. With the full k-points, and relaxed only where that promised a gain, this state lies 4.9 meV per Fe below parallel spins. Relaxing this order promised next to no gain, so its structure is the one to which the parallel start relaxed. The list leaves out further states, from 0.0 up."]}}